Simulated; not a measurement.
{"material": "amorphous Ta₈₂Si₁₈ oxide", "family": "amorphous high-κ oxides", "design": {"base": "Ta", "second": "Si", "second_percent": 18, "third": null, "third_percent": 0, "fourth": null, "fourth_percent": 0, "nitrogen": 0}, "nominal_atomic_percent": {"O": 70.67, "Si": 5.28, "Ta": 24.05}, "method": "One cell of this glass, which learned potentials quenched from the melt and DFT then relaxed. One cell's values scatter about the glass's. Springs kept the hot anions from pairing. So fast a quench leaves more disorder than a real glass has, and the composition may really crystallise or unmix. VASP then calculated the cells in r²SCAN+rVV10 at one k-point, without spin. A learned potential proposes how the ions follow a strain or a field, and directions in which it slides are pinned. That can leave one cell's modulus a fifth too high. The moduli are Voigt's averages, an upper bound. Neighbours are counted within 1.32 times the cation's usual distance to its three nearest anions, and their means are over the cations. The mean bond length averages each kind of bond's median. The formation energy is from the elements' crystals and molecules, with no correction. The electrons' responses are plain r²SCAN's. The spectrum is of independent electrons on a finer mesh, with the empty bands raised by HSE06's shift. Tauc's line is fitted where α is 30,000 to 200,000 per cm, and no gap is given where it ends well below the cells' lowest transitions. The index is at 633 nm, from ε∞ in a finite field, with that spectrum's dispersion.", "check_against_measurements": {"summary": "Against measurements on dense films and bulk glasses of oxides and oxynitrides, this method's mean error, and its root-mean-square error in a change, were: density 1% low and 5% (45 cases); Young's modulus 18% low and 21% (29 cases); index 1% high and 3% (34 cases); dielectric constant κ 3% low and 37% (76 cases); Tauc gap 13% low and 23% (31 cases, and 1 with no value). Over amorphous materials of all sorts, they were 1% high and 2% for 50 bond lengths, and 1% high and 13% for 53 coordination numbers. No formation energy or thermal conductivity was compared.", "properties": {"density": {"bar": "met", "least_change_taken_as_resolved": "12%"}, "Young's modulus": {"bar": "missed, with an error in a change of 21% (23% among films), against a bar of 11% and 64% for predicting no change", "least_change_taken_as_resolved": "26%"}, "refractive index": {"bar": "missed, with an error in a change of 4.1% among films, against a bar of 3.5% and 19% for predicting no change", "least_change_taken_as_resolved": "7%"}, "dielectric constant κ": {"bar": "missed, with an error in a change of 37% (45% among films), against a bar of 15% and 90% for predicting no change", "least_change_taken_as_resolved": "57%"}, "Tauc gap": {"bar": "missed, with an error in a change of 23%, against a bar of 9% and 39% for predicting no change", "least_change_taken_as_resolved": "26%"}, "mean bond length": {"bar": "missed, with an error in a change of 2.7% among films, against a bar of 2% and 22% for predicting no change", "least_change_taken_as_resolved": "4%"}, "mean coordination number": {"bar": "missed, with an error in a change of 13% (15% among films), against a bar of 10% and 69% for predicting no change", "least_change_taken_as_resolved": "17%"}}}, "atoms_in_the_cell": {"O": 70, "Si": 5, "Ta": 24}, "density_g_per_cm3": 6.28, "youngs_modulus_gpa": 69.782, "mean_coordination": 5.069, "mean_bond_length_angstrom": 1.89, "formation_energy_ev_per_atom": -3.004, "static_dielectric_constant": 12.393, "refractive_index": 1.954, "tauc_gap_ev": 4.827, "bulk_modulus_gpa": 49.118, "shear_modulus_gpa": 27.621, "electronic_dielectric_constant": 3.674, "hse06_gap_between_levels_at_gamma_ev": 4.832, "failures": [], "structure_from_the_learned_potential": {"cubic_cell_side_angstrom": 11.397, "positions_angstrom": {"O": [[0.027, 3.699, 6.497], [7.02, 11.231, 0.567], [10.897, 8.844, 1.247], [2.258, 1.524, 10.882], [5.862, 6.346, 9.896], [7.525, 3.47, 2.645], [1.346, 7.862, 6.01], [10.576, 4.254, 9.953], [1.984, 7.494, 0.13], [1.885, 1.55, 6.842], [4.571, 1.148, 0.441], [2.227, 10.445, 7.279], [1.123, 8.575, 3.306], [1.158, 10.543, 10.134], [3.408, 4.042, 0.651], [1.265, 2.624, 1.755], [9.529, 2.596, 8.11], [9.944, 8.827, 3.861], [9.634, 1.912, 2.284], [7.206, 5.916, 1.437], [6.725, 6.937, 5.01], [6.527, 1.224, 9.81], [4.076, 4.631, 6.338], [8.055, 4.321, 9.472], [3.562, 10.96, 4.854], [8.617, 11.348, 8.673], [5.875, 8.832, 0.993], [0.415, 5.897, 4.487], [8.519, 2.012, 5.186], [4.891, 7.528, 7.158], [3.614, 8.55, 9.27], [10.504, 0.874, 6.554], [9.937, 4.191, 3.736], [5.365, 3.428, 9.016], [7.097, 9.199, 3.972], [0.266, 2.132, 4.09], [11.331, 10.886, 2.935], [3.611, 7.03, 4.828], [11.373, 0.761, 0.446], [8.816, 6.477, 3.488], [4.037, 2.61, 2.925], [7.828, 7.714, 10.819], [2.367, 6.109, 2.633], [6.182, 1.334, 3.713], [9.318, 10.482, 11.07], [4.336, 1.261, 8.105], [5.441, 10.166, 9.931], [8.262, 11.342, 2.923], [6.839, 1.877, 7.377], [0.279, 1.452, 9.233], [5.186, 4.913, 4.127], [10.716, 9.758, 7.062], [8.876, 8.0, 6.394], [10.43, 6.829, 10.926], [4.188, 1.847, 5.373], [8.199, 10.786, 6.328], [3.297, 9.945, 0.234], [7.093, 8.872, 8.231], [5.234, 10.732, 2.391], [2.796, 0.584, 2.345], [1.024, 8.193, 8.951], [9.034, 2.131, 10.658], [6.505, 5.362, 7.087], [1.001, 5.131, 0.178], [2.133, 4.03, 4.401], [8.419, 8.803, 1.554], [9.653, 8.791, 9.288], [9.855, 4.797, 0.997], [4.869, 10.404, 7.076], [4.434, 6.531, 0.628]], "Si": [[5.731, 1.882, 8.584], [11.104, 9.281, 2.796], [0.92, 0.699, 10.547], [9.335, 3.31, 9.56], [10.86, 5.306, 11.186]], "Ta": [[4.281, 0.663, 3.481], [9.512, 8.511, 11.252], [0.195, 2.012, 7.437], [8.526, 1.108, 6.882], [5.215, 9.05, 8.249], [11.358, 1.279, 2.308], [8.36, 7.93, 4.595], [7.185, 9.963, 2.251], [3.929, 3.667, 4.701], [0.199, 3.926, 4.638], [5.145, 6.22, 5.717], [6.263, 7.069, 0.337], [3.01, 2.244, 1.114], [7.954, 1.762, 3.431], [1.798, 7.113, 4.252], [3.493, 0.385, 6.614], [2.685, 5.814, 0.873], [8.682, 4.932, 2.436], [0.982, 9.07, 7.337], [8.183, 0.45, 10.504], [4.994, 10.743, 0.265], [6.422, 4.945, 8.832], [2.206, 8.926, 10.407], [8.857, 9.406, 7.735]]}}, "structure_relaxed_by_dft": {"cubic_cell_side_angstrom": 11.4, "positions_angstrom": {"O": [[0.027, 3.716, 6.508], [7.022, 11.224, 0.576], [10.905, 8.861, 1.233], [2.266, 1.522, 10.889], [5.856, 6.369, 9.902], [7.514, 3.472, 2.632], [1.355, 7.896, 6.002], [10.589, 4.247, 9.947], [1.987, 7.499, 0.155], [1.881, 1.537, 6.811], [4.582, 1.149, 0.482], [2.226, 10.456, 7.326], [1.138, 8.577, 3.281], [1.143, 10.551, 10.139], [3.426, 4.045, 0.628], [1.275, 2.644, 1.755], [9.528, 2.586, 8.106], [9.958, 8.828, 3.849], [9.651, 1.925, 2.297], [7.237, 5.918, 1.406], [6.737, 6.953, 5.025], [6.5, 1.221, 9.835], [4.083, 4.628, 6.342], [8.059, 4.321, 9.471], [3.557, 10.948, 4.863], [8.61, 11.35, 8.675], [5.875, 8.851, 0.99], [0.429, 5.907, 4.502], [8.497, 2.024, 5.185], [4.881, 7.505, 7.173], [3.608, 8.558, 9.291], [10.505, 0.871, 6.543], [9.953, 4.191, 3.735], [5.361, 3.444, 9.019], [7.114, 9.207, 3.988], [0.285, 2.134, 4.099], [11.337, 10.892, 2.941], [3.63, 7.05, 4.828], [11.374, 0.775, 0.45], [8.815, 6.465, 3.49], [4.03, 2.613, 2.924], [7.813, 7.756, 10.794], [2.38, 6.101, 2.643], [6.169, 1.334, 3.688], [9.314, 10.491, 11.073], [4.334, 1.259, 8.108], [5.454, 10.152, 9.934], [8.268, 11.351, 2.914], [6.841, 1.874, 7.395], [0.285, 1.455, 9.231], [5.204, 4.91, 4.129], [10.719, 9.788, 7.088], [8.912, 7.998, 6.399], [10.407, 6.815, 10.926], [4.205, 1.83, 5.376], [8.205, 10.783, 6.322], [3.295, 9.965, 0.225], [7.096, 8.871, 8.219], [5.226, 10.718, 2.396], [2.763, 0.591, 2.365], [1.017, 8.18, 8.967], [9.028, 2.135, 10.658], [6.513, 5.358, 7.081], [1.0, 5.134, 0.191], [2.148, 4.032, 4.421], [8.416, 8.799, 1.554], [9.659, 8.795, 9.286], [9.868, 4.774, 0.993], [4.866, 10.39, 7.083], [4.445, 6.548, 0.644]], "Si": [[5.727, 1.896, 8.598], [11.119, 9.286, 2.79], [0.917, 0.707, 10.548], [9.337, 3.309, 9.557], [10.862, 5.297, 11.186]], "Ta": [[4.272, 0.653, 3.485], [9.511, 8.519, 11.243], [0.194, 2.016, 7.427], [8.534, 1.113, 6.878], [5.213, 9.034, 8.259], [11.379, 1.284, 2.32], [8.381, 7.931, 4.6], [7.178, 9.961, 2.262], [3.947, 3.651, 4.701], [0.208, 3.938, 4.647], [5.153, 6.214, 5.716], [6.273, 7.08, 0.331], [3.021, 2.257, 1.107], [7.955, 1.767, 3.417], [1.812, 7.129, 4.253], [3.486, 0.371, 6.626], [2.691, 5.818, 0.876], [8.691, 4.925, 2.429], [0.977, 9.074, 7.358], [8.173, 0.451, 10.507], [5.001, 10.737, 0.27], [6.429, 4.961, 8.833], [2.186, 8.93, 10.421], [8.858, 9.419, 7.727]]}}, "run_times": ["melt and quench on the learned potential PET-MAD-S 1.6, 6 runs (99 to 102 atoms): 7,066 to 9,658 s each on 4 vCPUs (AMD EPYC).", "r²SCAN+rVV10 relaxation in VASP, 6 runs (99 to 102 atoms): 290 to 2,780 s each on 16 vCPUs (AMD EPYC, Intel Xeon).", "r²SCAN response to a field in VASP, 4 runs (99 to 102 atoms): 1,346 to 3,065 s each on 16 vCPUs (AMD EPYC, Intel Xeon).", "r²SCAN response to a field in VASP (again, by damped steps, as the Born charges had missed their sum rule), 2 runs (99 atoms): 4,048 to 5,493 s each on 16 vCPUs (AMD EPYC).", "r²SCAN+rVV10 force constants in VASP, 4 runs (99 to 102 atoms): 420 to 906 s each on 16 vCPUs (AMD EPYC, Intel Xeon).", "r²SCAN+rVV10 elastic constants in VASP, 5 runs (99 to 102 atoms): 824 to 1,738 s each on 16 vCPUs (AMD EPYC, Intel Xeon).", "HSE06 levels in VASP, 4 runs (99 to 102 atoms): 194 to 298 s each on 16 vCPUs (AMD EPYC, Intel Xeon).", "r²SCAN optical spectrum in VASP, 4 runs (99 to 102 atoms): 552 to 1,237 s each on 16 vCPUs (AMD EPYC, Intel Xeon).", "r²SCAN+rVV10 elastic constants in VASP, with no result: 1,776 s on 16 vCPUs (AMD EPYC)."]}